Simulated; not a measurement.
{"material": "amorphous SiO₂/largely crystalline HfO₂ with an oxide layer of 50% Ac and 50% Ce, at 3.6×10¹⁴ cations/cm²", "family": "thinner and thicker dipole layers between amorphous silica and largely crystalline hafnia", "design": {"dopant": "Ce", "codopant": "Ac", "share": 50, "cations": 4}, "added_cations_1e14_per_cm2": {"Ac": 1.81, "Ce": 1.81}, "method": "Learned potentials made this structure. NEP89 quenched the two films, and PET-MAD relaxed them, and then, with every mass set to 25 u, melted the middle of the stack at 5000 K, held it at 3200 K for 4.5 ps, cooled it to 1400 K in 9 ps and then to 100 K, and relaxed it. r²SCAN at 500 eV (PAW, Γ point, dipole correction) then relaxed it for up to 12 steps, towards 0.12 eV/Å. Atoms tagged 0 stayed where the potentials put them, and those tagged 2 moved as one body. The undoped stacks' and crystalline oxides' values were calculated beforehand in the DFT code, with the same PAW files. A threshold shift is the vacuum step of a blank, which is the same stack with a layer of HfO₂, less this stack's. The blank's layer has as many cations as this one. What HSE06 adds to the blank is taken from a blank with eight. No cell was tested for whether bonds still join the silica to the hafnia.", "check_against_measurements": "At this dose the method failed its check. With La, Al and Y, mean shifts from the blank were 0.165 V off, where predicting no shift gives 0.166, though the three came out in the measured order. From the stack with no layer, which wasn't the check's zero, they were 0.05 V off. The measured values were interpolated or scaled from other doses, and the other elements and quantities are unchecked at this one. No measured shift was compared for Ac. No measured shift was compared for Ce.", "limits": "There is no silicon channel, gate metal or fixed charge, and the layer was put at the interface by hand. The potentials have no explicit long-range electrostatics. PET-MAD's energies favour large dipoles more than r²SCAN's do, so it probably exaggerates differences between layers. The slab's free faces can set its gap. The melt's height is fixed by an assumed volume for each oxide, which the added thickness mostly repeats.", "note": "This is one small glass. Its step scatters from glass to glass by 0.6 to 1.2 V, depending on the layer, so only the mean of many is a prediction. A state's shares are as the DFT code divides it among the atoms, and another division would give other shares.", "zero_of_the_shifts": "The blank only adds HfO₂ to HfO₂, which should shift nothing, yet its vacuum step lies 0.21 ± 0.05 V from that of the stack with no layer, for an unknown cause. So the zero of these shifts is unsure by about that much, and those from the blank were mostly more negative than the measured ones.", "threshold_shift_of_all_cells_V": {"mean": -0.385, "standard_error": 0.079, "cells": 124, "mean_from_the_stack_with_no_layer": -0.179}, "r2SCAN": {"vacuum_step_hafnia_less_silica_eV": 0.282, "slab_gap_eV": 1.265, "highest_filled_state_shares": {"O": 0.95, "Si": 0.0, "Hf": 0.05, "Ac": 0.0, "Ce": 0.0}, "lowest_empty_state_shares": {"O": 0.03, "Si": 0.0, "Hf": 0.0, "Ac": 0.0, "Ce": 0.97}, "threshold_shift_V": -2.201, "largest_force_left_eV_per_angstrom": 0.076, "dopants": {"Ac": {"effective_coordination_number": 6.86, "oxygen_bond_angstrom": 2.58, "share_of_its_oxygens_on_Si": 0.27, "share_of_its_oxygens_on_Hf": 0.87}, "Ce": {"effective_coordination_number": 3.79, "oxygen_bond_angstrom": 2.146, "share_of_its_oxygens_on_Si": 0.44, "share_of_its_oxygens_on_Hf": 0.78}}, "Si_O_Si_bridges": 44, "oxygens_on_one_Si": 8, "O_O_bonds": 0}, "structure_from_the_learned_potentials": {"cell_angstrom": [10.5, 10.5, 28.0], "elements": "O O O O O O O O Si O Si O O O Si O Si O O Si O Si O O Si Si Si O O O Si O O O Si O Si O O O Si O O O O O O O O Si Si Si Si O Si O O O O Si O O Si O Si O Si O O O Si Si Hf O O Hf Hf O O O O Hf O O O O O Hf O Hf O O O O Hf O O Hf O Hf O Hf O O O O O O Hf O O O O Hf Hf Hf O Hf O O Hf O O O Hf O Hf O O O Hf Hf O O Hf O Hf O O O Hf O Hf O O O Ac O Ce Ce O O Ac O O", "tags": "00101010110110110010100000011110010101010110100010100010111100111010101121212222121221211112112121121212221122221211212211212212212211211112121111111111111", "positions_angstrom": [[5.346, 7.885, 5.48], [6.791, 5.822, 5.881], [7.404, 10.094, 10.414], [0.037, 2.566, 6.696], [7.577, 4.387, 14.566], [3.437, 4.273, 8.115], [0.11, 6.931, 11.751], [1.665, 0.792, 5.728], [2.299, 7.162, 13.265], [7.308, 2.058, 10.057], [1.586, 2.216, 6.49], [7.351, 4.618, 10.019], [1.584, 9.879, 10.114], [2.336, 8.826, 7.226], [8.01, 0.728, 9.471], [1.664, 3.388, 9.827], [7.77, 0.373, 6.328], [4.191, 5.452, 5.856], [7.966, 2.991, 12.343], [1.474, 7.513, 7.703], [5.562, 3.597, 11.563], [8.383, 5.905, 6.15], [7.542, 0.557, 7.924], [5.347, 9.317, 7.676], [9.937, 8.491, 5.94], [5.214, 8.133, 8.791], [2.143, 9.734, 5.865], [8.958, 5.27, 12.625], [6.09, 9.073, 12.432], [3.906, 8.544, 9.724], [0.277, 0.134, 10.772], [5.153, 6.782, 7.875], [8.458, 3.424, 8.015], [2.874, 3.046, 12.141], [2.932, 2.97, 8.93], [4.79, 1.376, 12.523], [5.375, 6.476, 6.278], [8.243, 7.881, 11.616], [8.534, 5.994, 7.775], [2.401, 8.101, 11.834], [9.028, 3.075, 6.517], [3.075, 9.988, 14.671], [9.764, 5.171, 9.899], [8.937, 9.77, 6.029], [0.471, 4.11, 11.923], [9.098, 7.178, 5.403], [3.725, 9.862, 5.424], [1.899, 6.135, 6.923], [9.644, 0.614, 9.689], [8.52, 4.809, 8.885], [6.975, 8.728, 11.123], [2.922, 4.879, 6.684], [5.168, 9.394, 6.048], [10.449, 7.977, 7.394], [9.656, 8.132, 12.375], [0.84, 8.941, 5.161], [6.33, 7.871, 9.906], [0.836, 1.478, 11.512], [10.191, 9.597, 11.867], [1.44, 2.98, 11.367], [6.382, 10.398, 5.615], [2.355, 1.893, 7.876], [2.368, 8.444, 10.236], [4.023, 2.285, 9.932], [7.073, 3.34, 10.992], [8.192, 1.866, 5.82], [4.312, 2.55, 11.532], [2.261, 3.598, 5.892], [1.664, 7.328, 9.299], [8.988, 4.465, 5.665], [10.094, 5.404, 11.478], [8.722, 3.904, 13.498], [3.898, 2.451, 22.414], [9.395, 8.126, 13.946], [2.609, 4.204, 22.784], [3.224, 8.192, 15.791], [1.232, 4.203, 21.314], [0.11, 9.453, 21.018], [7.89, 5.946, 20.824], [7.884, 9.448, 20.823], [9.702, 10.166, 15.652], [3.894, 9.451, 22.415], [0.92, 2.372, 16.778], [5.363, 5.952, 21.016], [5.048, 7.701, 22.835], [10.33, 6.006, 16.033], [2.636, 9.451, 20.832], [5.18, 4.214, 17.521], [7.86, 1.503, 14.997], [9.569, 1.606, 16.167], [5.359, 0.465, 15.419], [7.854, 7.7, 22.776], [6.569, 0.693, 19.158], [4.657, 3.795, 15.491], [1.231, 7.704, 21.316], [1.76, 7.665, 19.166], [2.603, 0.701, 22.786], [2.604, 5.881, 18.654], [1.433, 7.833, 14.496], [3.9, 5.951, 22.412], [8.896, 0.949, 17.982], [6.483, 4.203, 21.309], [8.051, 7.338, 16.178], [10.295, 7.704, 22.839], [5.05, 4.202, 22.837], [2.606, 7.704, 22.787], [2.553, 6.417, 16.65], [1.323, 4.287, 19.191], [9.143, 9.451, 22.407], [2.64, 5.955, 20.831], [0.112, 2.453, 21.018], [5.359, 9.453, 21.019], [3.223, 3.901, 17.739], [9.145, 2.452, 22.408], [2.347, 9.556, 18.619], [10.33, 8.205, 16.013], [5.046, 0.702, 22.839], [1.971, 2.423, 18.5], [7.853, 0.704, 22.772], [10.293, 0.702, 22.836], [8.464, 5.289, 16.16], [4.593, 6.114, 18.314], [7.856, 4.204, 22.785], [8.694, 3.503, 17.224], [6.476, 0.703, 21.307], [7.886, 2.46, 20.824], [8.203, 9.489, 18.72], [0.115, 5.954, 21.023], [10.297, 4.201, 22.838], [1.192, 0.641, 19.195], [1.229, 0.703, 21.314], [9.144, 5.95, 22.41], [3.491, 1.014, 18.152], [6.868, 7.921, 19.162], [6.479, 7.703, 21.306], [6.6, 5.486, 16.913], [5.276, 0.361, 17.458], [4.148, 9.02, 17.726], [9.911, 3.333, 14.458], [2.638, 2.449, 20.832], [6.069, 7.39, 17.413], [5.36, 2.453, 21.018], [7.631, 2.467, 18.667], [6.103, 2.321, 17.194], [2.134, 5.599, 13.279], [6.39, 3.976, 19.168], [1.695, 4.511, 15.331], [5.278, 7.998, 15.69], [4.042, 9.788, 13.03], [5.983, 2.452, 14.698], [1.592, 9.055, 16.828], [3.779, 7.613, 13.795], [7.353, 9.328, 14.796], [6.861, 9.515, 17.19], [9.668, 8.542, 17.921]]}, "structure_after_r2SCAN": {"cell_angstrom": [10.5, 10.5, 28.0], "elements": "O O O O O O O O Si O Si O O O Si O Si O O Si O Si O O Si Si Si O O O Si O O O Si O Si O O O Si O O O O O O O O Si Si Si Si O Si O O O O Si O O Si O Si O Si O O O Si Si Hf O O Hf Hf O O O O Hf O O O O O Hf O Hf O O O O Hf O O Hf O Hf O Hf O O O O O O Hf O O O O Hf Hf Hf O Hf O O Hf O O O Hf O Hf O O O Hf Hf O O Hf O Hf O O O Hf O Hf O O O Ac O Ce Ce O O Ac O O", "tags": "00101010110110110010100000011110010101010110100010100010111100111010101121212222121221211112112121121212221122221211212211212212212211211112121111111111111", "positions_angstrom": [[5.346, 7.885, 5.48], [6.791, 5.822, 5.881], [7.403, 10.105, 10.396], [0.037, 2.566, 6.696], [7.54, 4.488, 14.452], [3.437, 4.273, 8.115], [0.166, 6.942, 11.701], [1.665, 0.792, 5.728], [2.231, 7.22, 13.12], [7.248, 2.071, 10.02], [1.586, 2.216, 6.49], [7.323, 4.644, 9.983], [1.558, 9.923, 9.953], [2.336, 8.826, 7.226], [7.993, 0.752, 9.467], [1.676, 3.414, 9.819], [7.77, 0.373, 6.328], [4.191, 5.452, 5.856], [7.93, 3.04, 12.274], [1.474, 7.513, 7.703], [5.52, 3.611, 11.53], [8.383, 5.905, 6.15], [7.542, 0.557, 7.924], [5.347, 9.317, 7.676], [9.937, 8.491, 5.94], [5.214, 8.133, 8.791], [2.143, 9.734, 5.865], [8.975, 5.312, 12.563], [6.157, 8.968, 12.355], [3.924, 8.575, 9.7], [0.287, 0.16, 10.689], [5.153, 6.782, 7.875], [8.458, 3.424, 8.015], [2.892, 3.014, 12.113], [2.932, 2.97, 8.93], [4.836, 1.31, 12.38], [5.375, 6.476, 6.278], [8.345, 7.849, 11.397], [8.534, 5.994, 7.775], [2.395, 8.248, 11.773], [9.028, 3.075, 6.517], [2.904, 10.053, 14.526], [9.779, 5.152, 9.874], [8.937, 9.77, 6.029], [0.454, 4.075, 11.904], [9.098, 7.178, 5.403], [3.725, 9.862, 5.424], [1.899, 6.135, 6.923], [9.627, 0.681, 9.653], [8.52, 4.809, 8.885], [7.034, 8.687, 11.039], [2.922, 4.879, 6.684], [5.168, 9.394, 6.048], [10.449, 7.977, 7.394], [9.678, 8.147, 12.265], [0.84, 8.941, 5.161], [6.368, 7.846, 9.838], [0.861, 1.471, 11.461], [10.219, 9.61, 11.768], [1.451, 2.973, 11.349], [6.382, 10.398, 5.615], [2.355, 1.893, 7.876], [2.374, 8.519, 10.177], [4.032, 2.261, 9.881], [7.028, 3.365, 10.944], [8.192, 1.866, 5.82], [4.313, 2.514, 11.473], [2.261, 3.598, 5.892], [1.692, 7.342, 9.289], [8.988, 4.465, 5.665], [10.139, 5.411, 11.447], [8.687, 3.951, 13.422], [3.733, 2.63, 22.18], [9.318, 8.198, 13.809], [2.444, 4.383, 22.55], [3.072, 8.27, 15.674], [1.067, 4.382, 21.08], [-0.055, 9.633, 20.783], [7.725, 6.126, 20.589], [7.719, 9.627, 20.588], [9.661, 10.32, 15.472], [3.73, 9.63, 22.18], [0.834, 2.507, 16.605], [5.198, 6.131, 20.782], [4.884, 7.88, 22.601], [10.192, 6.134, 15.863], [2.471, 9.631, 20.597], [5.053, 4.429, 17.315], [7.76, 1.653, 14.859], [9.513, 1.743, 15.998], [5.221, 0.638, 15.167], [7.689, 7.879, 22.541], [6.394, 0.873, 18.928], [4.516, 3.949, 15.26], [1.066, 7.883, 21.081], [1.628, 7.834, 18.946], [2.438, 0.881, 22.551], [2.459, 6.041, 18.462], [1.332, 7.869, 14.328], [3.735, 6.13, 22.178], [8.758, 1.109, 17.795], [6.318, 4.382, 21.075], [7.933, 7.536, 16.025], [10.13, 7.883, 22.605], [4.886, 4.381, 22.602], [2.441, 7.883, 22.553], [2.377, 6.52, 16.463], [1.174, 4.456, 18.964], [8.978, 9.63, 22.172], [2.475, 6.134, 20.596], [-0.052, 2.633, 20.784], [5.194, 9.633, 20.785], [3.114, 4.055, 17.553], [8.98, 2.632, 22.173], [2.224, 9.731, 18.419], [10.225, 8.287, 15.866], [4.881, 0.882, 22.604], [1.872, 2.586, 18.329], [7.688, 0.883, 22.537], [10.128, 0.882, 22.601], [8.334, 5.467, 16.044], [4.451, 6.322, 18.062], [7.691, 4.384, 22.55], [8.564, 3.68, 17.063], [6.311, 0.882, 21.072], [7.722, 2.64, 20.589], [8.085, 9.658, 18.521], [-0.05, 6.134, 20.788], [10.132, 4.38, 22.603], [1.054, 0.808, 18.97], [1.065, 0.882, 21.079], [8.98, 6.13, 22.175], [3.369, 1.158, 17.952], [6.724, 8.093, 18.916], [6.314, 7.882, 21.071], [6.41, 5.696, 16.603], [5.141, 0.526, 17.233], [4.02, 9.174, 17.517], [9.864, 3.322, 14.336], [2.473, 2.628, 20.598], [5.947, 7.619, 17.153], [5.195, 2.633, 20.784], [7.482, 2.628, 18.449], [5.952, 2.495, 16.961], [2.118, 5.656, 13.045], [6.249, 4.163, 18.931], [1.65, 4.567, 15.143], [5.16, 8.332, 15.435], [4.188, 9.75, 13.151], [5.896, 2.628, 14.531], [1.463, 9.17, 16.645], [3.696, 7.603, 13.73], [7.382, 9.58, 14.628], [6.748, 9.72, 16.984], [9.549, 8.691, 17.757]]}, "run_times": ["melt and quench of 2 cells with the learned potential PET-MAD, 64 runs (155 atoms): 1,849 to 4,348 s each on 4 vCPUs (AMD EPYC, Intel Xeon).", "r²SCAN relaxation, 128 runs (155 atoms): 403 to 8,822 s each on 16 vCPUs (AMD EPYC, Intel Xeon).", "HSE06 single point, 4 runs (155 atoms): 722 to 1,228 s each on 16 vCPUs (AMD EPYC, Intel Xeon)."]}